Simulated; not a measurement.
{"formula": "LiInSn", "space_group": "F-43m", "property": "Seebeck coefficient against doping and temperature", "of": {"carriers": "holes"}, "method": {"name": "Boltzmann equation at a constant relaxation time, on r²SCAN's bands with spin–orbit coupling", "program": "The DFT code and BoltzTraP2 26.3.1", "known_error": "In our tests on six undoped semimetals at 300 K, it had the wrong sign in four, and missed the measured coefficients by 9 to 177 μV/K. In later tests with the DFT code on ScAs and WSi₂, whose bands overlap by over 1 eV, it had the right signs, and missed their small coefficients by up to 7 μV/K. Our only test on a doped crystal whose bands overlap by over 0.1 eV in r²SCAN was Cu₃SbSe₄, which is really a semiconductor, and there it missed measured coefficients by up to 340 μV/K."}, "notes": ["BoltzTraP2 interpolated the bands from 595 k-points that symmetry leaves distinct, and misses further points near the edges by about 1 meV.", "Each mass is that of one parabolic band with as many holes and the same conductivity or Seebeck coefficient. Those are of the holes alone, and count the undoped crystal's own among them.", "While one sign of carrier conducts, the coefficient depends on how the relaxation time changes with energy, and not on its length. The second set of values has scattering in proportion to the density of states, which in doped crystals missed measurements by more, nearly always falling short, and sometimes had the wrong sign. Among undoped semimetals it had the measured sign in CoSi, NbP, NbAs, TaAs and ScAs, but on r²SCAN's bands not in Fe₂VAl.", "Doping only moves the Fermi level in the static crystal's bands, which is crude at 10²¹ per cm³. Phonon drag and polarons are left out, and whether the crystal can be so doped or so heated isn't calculated.", "The remaining notes are on the crystal's structure and ground state.", "A real form can lie above another if it is made at high pressure or temperature. DFT can also misrank two forms, as r²SCAN puts rutile above anatase, and hcp Co above bcc."], "caution": "Some of these results are doubtful; see the notes after them.", "values": {"net_doping_per_cm3": [1e+18, 1e+19, 1e+20, 1e+21], "seebeck_coefficient_microvolt_per_K": {"300 K": [-20, -18, 0, 19], "600 K": [-30, -27, 2, 39], "900 K": [-35, -32, -1, 57]}, "seebeck_coefficient_with_scattering_by_density_of_states_microvolt_per_K": {"300 K": [-17, -16, 2, 6], "600 K": [-16, -15, 1, 12], "900 K": [-6, -6, 4, 18]}, "conductivity_over_relaxation_time_1e18_per_ohm_m_s": {"300 K": [34, 33, 31, 120], "600 K": [38, 37, 36, 120], "900 K": [45, 44, 43, 110]}, "undoped_seebeck_coefficient_microvolt_per_K": {"300 K": -20, "600 K": -30, "900 K": -36}, "undoped_seebeck_coefficient_with_scattering_by_density_of_states_microvolt_per_K": {"300 K": -17, "600 K": -16, "900 K": -6}, "undoped_conductivity_over_relaxation_time_1e18_per_ohm_m_s": {"300 K": 34, "600 K": 38, "900 K": 45}, "undoped_carriers_of_each_sign_per_cm3": {"300 K": 7.9e+19, "600 K": 9.5e+19, "900 K": 1.3e+20}, "fermi_level_below_the_valence_band_top_eV": {"300 K": [0.23, 0.24, 0.29, 0.69], "600 K": [0.24, 0.24, 0.29, 0.69], "900 K": [0.24, 0.25, 0.3, 0.68]}, "conductivity_mass_in_electron_masses": {"300 K": [0.17, 0.17, 0.18, 0.24], "600 K": [0.18, 0.18, 0.18, 0.24], "900 K": [0.19, 0.19, 0.19, 0.25]}, "seebeck_mass_in_electron_masses": {"300 K": [0.41, 0.41, 0.46, 0.65], "600 K": [0.44, 0.44, 0.48, 0.65], "900 K": [0.48, 0.48, 0.5, 0.65]}, "highest_power_factor_over_relaxation_time_1e10_W_per_m_K2_s": {"300 K": 5.3, "600 K": 18, "900 K": 37}, "doping_at_that_power_factor_per_cm3": {"300 K": 4e+20, "600 K": 6e+20, "900 K": 9e+20}, "seebeck_coefficient_at_that_power_factor_microvolt_per_K": {"300 K": 31, "600 K": 48, "900 K": 58}, "overlap_of_these_bands_eV": 0.37}, "structure": {"cell": {"a": 6.713}, "sites": [["Li", "4a", 0, 0, 0], ["In", "4c", 0.25, 0.25, 0.25], ["Sn", "4b", 0.5, 0.5, 0.5]], "relaxed_in": "r²SCAN", "starting_structure": "a measured one from the Crystallography Open Database"}, "ground_state": {"method": "r²SCAN", "program": "dft", "energy_above_hull_meV_per_atom": 36, "magnetic_order": "none"}, "notes_on_the_results": {"notes": ["The undoped crystal's own electrons and holes change the coefficient by 10 μV/K or more up to 10²⁰ per cm³ at 300 K, up to 10²⁰ at 600 K and up to 10²⁰ at 900 K, and the second set's often at heavier doping and lower temperature too. Those values, of which some even have their sign reversed, hang on the overlap, and on giving electrons and holes the same relaxation time. r²SCAN can close a real gap. HSE06 gives these bands no gap.", "The bands have an overlap of 0.37 eV, against an overlap of 0.19 eV without spin–orbit coupling. A narrow gap or an overlap can change much with the method, and these results with it.", "Within 0.3 eV of their top, the valence bands have maxima at Γ (one valley).", "If the real crystal has a gap, even HSE06 may leave it too narrow or closed, since the structure was relaxed without one, which can move the bonds that set it.", "The undoped values hang on the overlap, and the coefficient above all on the assumption that electrons and holes have the same relaxation time.", "The highest power factor is sought among the dopings of 10¹⁷ to 10²¹ per cm³ that give the coefficient the carriers' own sign, and leave the Fermi level within 0.5 eV of the overlap. At 300, 600 and 900 K its coefficient is under 100 μV/K in size, so the carriers' own conduction of heat would leave a poor thermoelectric.", "The remaining notes are on the crystal's structure and ground state.", "The crystal lies 36 meV per atom above another structure of this formula, one from the Materials Project in space group F-43m too but with its atoms arranged differently.", "The ground state's bands, in r²SCAN, touch or overlap only slightly, and that functional can close a real gap."]}, "run_times": {"this_property": ["r²SCAN+SOC single point with band energies, 2 runs (3 atoms, 9×9×9 k-mesh): 16 s (bands at 29 k-points) and 29 s (bands at 127 k-points) on 4 vCPUs (Intel Xeon).", "r²SCAN+SOC single point with band energies, 2 runs (3 atoms, 9×9×9 k-mesh): 8 s (bands at 246 k-points) and 11 s (bands at 225 k-points) on 16 vCPUs (AMD EPYC).", "BoltzTraP2, band interpolation and Boltzmann transport (3 atoms, 10 bands, 595 irreducible k-points): 32 s on 4 vCPUs (AMD EPYC).", "BoltzTraP2, band interpolation and search for valleys (3 atoms, 10 bands, 595 irreducible k-points): 32 s on 4 vCPUs (AMD EPYC).", "Together these used 12 vCPU-minutes."]}}